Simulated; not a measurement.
{"formula": "C12H8CdN2O4S", "space_group": "P-42_1m", "property": "large polarons", "method": {"name": "r²SCAN+rVV10, by Fröhlich's model and Feynman's solution of it, from the band masses, the Born charges and the vibrations at Γ, with the response to a field in r²SCAN", "program": "dft", "known_error": "In our tests on six simple semiconductors and halides, the electrons' coupling lay within 20% of the value that follows from measurements in five (listed by Devreese, arXiv:cond-mat/0004497) and was half of it in CuCl (whose measured phonon we took from memory), and holes, edges of d or f bands and compounds of Pb, Bi or Po weren't tested."}, "notes": ["Masses are in electron masses, at the polar phonons' energy from each band edge, and α is the Fröhlich coupling. The model leaves out short-range forces, which can trap a carrier whatever its α.", "The remaining notes are on the crystal's structure and ground state.", "The gap in r²SCAN+rVV10 is typically 20 to 30% too narrow, by our tests."], "caution": "Some of these results are doubtful; see the notes after them.", "structure": {"cell": {"a": 6.857, "c": 14.312}, "sites": [["N", "2c", 0, 0.5, 0.1275], ["N", "2c", 0, 0.5, 0.7987], ["H", "4e", 0.2128, 0.7128, 0.1341], ["H", "4e", 0.2116, 0.7116, 0.7937], ["H", "4e", 0.2222, 0.7222, 0.3075], ["H", "4e", 0.222, 0.722, 0.6183], ["Cd", "2c", 0, 0.5, 0.966], ["C", "2c", 0, 0.5, 0.322], ["C", "2c", 0, 0.5, 0.4208], ["C", "2c", 0, 0.5, 0.5055], ["C", "2c", 0, 0.5, 0.6042], ["C", "4e", 0.1191, 0.6191, 0.175], ["C", "4e", 0.1189, 0.6189, 0.7514], ["C", "4e", 0.124, 0.624, 0.2716], ["C", "4e", 0.1241, 0.6241, 0.6546], ["O", "8f", 0.0168, 0.8268, 0.9387], ["S", "2a", 0, 0, 0]], "relaxed_in": "r²SCAN+rVV10", "starting_structure": "a measured one from the Crystallography Open Database"}, "values": {"electron_frohlich_coupling": null, "electron_polaron_binding_meV": null, "electron_polaron_mass_m_e": null, "hole_frohlich_coupling": null, "hole_polaron_binding_meV": null, "hole_polaron_mass_m_e": null, "mean_longitudinal_polar_phonon_meV": null}, "ground_state": {"method": "r²SCAN+rVV10", "program": "dft", "energy_above_hull_meV_per_atom": 310, "magnetic_order": "none"}, "notes_on_the_results": {"notes": ["A vibration at Γ is imaginary, at 65i cm⁻¹, so the crystal would distort. That vibration's kinetic energy is 63% O and 29% C.", "ε∞ is 2.88. What follows is for the undistorted crystal, and leaves out any vibration that stays imaginary with the long wave's own field. By the others, 1/ε∞ − 1/ε₀, as a mean over directions, is 0.134. The longitudinal polar modes that screen most lie between 13 and 140 meV. One mean stands for them only roughly. Of all this, only ε∞ counts as a value.", "Electrons, at A: the conductivity mass is 6.8, and α uses ⟨√m⟩² = 7.3, over 2 bands. Summed over the polar modes, α is 9.41, and with a mean phonon of 27 meV the length √(ħ/2mω) is 4.4 Å. The polaron is bound by 330 meV, and its mass is 560. The bands' mixing, which is left out, would make the polaron heavier. By direction and band, the masses run from about 4.6 to 15 or more, so one mass stands for them only roughly. The polaron's binding and mass are unsure, since so strongly coupled a carrier may well trap itself and hop, which a large polaron's model doesn't describe. None of these numbers for the electrons counts as a value, since the crystal would distort.", "Holes, at A: the conductivity mass is 1.9, and α uses ⟨√m⟩² = 2.4, over 2 bands. Summed over the polar modes, α is 4.73, and with a mean phonon of 27 meV the length √(ħ/2mω) is 7.6 Å. The polaron is bound by 139 meV, and its mass is 33. With the band's anisotropy, the coupling is taken to add to the polaron's mass as α = 7.27 would in a round band. The bands' mixing, which is left out, would make the polaron heavier. By direction and band, the masses run from about 0.88 to 25 or more, so one mass stands for them only roughly. The polaron's mass is unsure, since at so strong a coupling it rises steeply with any error in α, and the carrier may trap itself. None of these numbers for the holes counts as a value, since the crystal would distort."]}, "run_times": {"this_property": ["r²SCAN+rVV10 finite-difference Γ-point phonons with their ground state (56 atoms, 32 k-points): 20 min on 16 vCPUs (Intel Xeon).", "r²SCAN DFPT permittivity and Born charges with their ground state (56 atoms, 32 k-points, further k-points of its own for the field's response): 70 s on 16 vCPUs (Intel Xeon).", "r²SCAN+rVV10 single point with band energies (56 atoms, 16 k-points, bands at 49 k-points): 79 s on 16 vCPUs (Intel Xeon).", "Together these used 5.9 vCPU-hours."]}}